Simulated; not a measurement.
{"formula": "K2OsO2Br4", "space_group": "I4/mmm", "property": "effective masses", "method": {"name": "r²SCAN+rVV10 without spin–orbit coupling or phonons, as the bare bands' conductivity masses, averaged over each edge's carriers at 300 K", "program": "The DFT code and BoltzTraP2 26.3.1", "known_error": "We have no test on the edges of a gap that may lie between d levels, whose masses depend strongly on the functional."}, "notes": ["A carrier's mass is the harmonic mean over directions.", "The distance to the next band is the least at one k-point, among the states within 0.1 eV of the edge.", "Values are capped at 50 mₑ. A heavier mass is only rough, and the interpolation's noise can make it far too light.", "Coordinates of k are in the reciprocal axes of the conventional cell.", "The remaining notes are on the crystal's structure and ground state.", "The gap in r²SCAN+rVV10 is typically 20 to 30% too narrow, by our tests."], "structure": {"cell": {"a": 7.365, "c": 8.572}, "sites": [["K", "4d", 0, 0.5, 0.25], ["Os", "2a", 0, 0, 0], ["O", "4e", 0, 0, 0.2022], ["Br", "8h", 0.2455, 0.2455, 0]], "relaxed_in": "r²SCAN+rVV10", "starting_structure": "a calculated one, made by putting other elements into a structure from the Materials Project or the Crystallography Open Database and relaxing it with the learned potential PET-OMat"}, "values": {"electron_mass_mₑ": 1.0, "electron_masses_by_direction_mₑ": {"in the ab plane": 0.69, "along c": 16}, "electron_density_of_states_mass_mₑ": 2.2, "effective_density_of_conduction_states_at_300_K_per_cm3": 8.1e+19, "conduction_bottom_at": "zone-boundary point k = (0.5, 0.5, 0)", "distance_to_the_next_conduction_band_eV": 0.13, "hole_mass_mₑ": 2.1, "hole_masses_by_direction_mₑ": {"in the ab plane": 1.4, "along c": "over 50"}, "hole_density_of_states_mass_mₑ": 5.7, "effective_density_of_valence_states_at_300_K_per_cm3": 3.4e+20, "valence_top_at": "zone-boundary point k = (0.5, 0.5, 0)", "distance_to_the_next_valence_band_eV": 0.88}, "ground_state": {"method": "r²SCAN+rVV10", "program": "dft", "energy_above_hull_meV_per_atom": 35, "magnetic_order": "none"}, "notes_on_the_results": {"notes": ["Holes, whose edge lies at the zone-boundary point k = (0.5, 0.5, 0): 1.42 mₑ in the ab plane and 1100 along c, with a harmonic mean of 2.13. Their density-of-states mass, with all bands and valleys, is 5.74 mₑ. At the edge's own wavevector, the next band lies 1.02 eV lower. Among the states within 0.1 eV of the edge, that vertical distance falls to about 0.88 eV."]}, "run_times": {"this_property": ["r²SCAN+rVV10 single point with band energies (9 atoms, 45 k-points, bands at 30 k-points): 6 s on 4 vCPUs (AMD EPYC).", "r²SCAN+rVV10 single point with band energies, 4 runs (9 atoms, 45 k-points): from 7 s (bands at 128 k-points) to 14 s (bands at 320 k-points) on 16 vCPUs (Intel Xeon), summing to 42 s.", "BoltzTraP2, band interpolation and Boltzmann transport (9 atoms, 4 bands, 310 irreducible k-points): 4 s on 4 vCPUs (Intel Xeon).", "Together these used 12 vCPU-minutes."]}}